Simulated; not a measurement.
{"formula": "Y6Ni2Ir", "space_group": "Immm", "property": "Mössbauer parameters", "of": {"nucleus": "193Ir"}, "method": {"name": "r²SCAN", "program": "dft", "known_error": "These runs use's own PAW data, which differ from the ground state's."}, "notes": ["Spin–orbit coupling is left out, which can move the gradients at and beside Ir. In our tests it moved some heavy elements' by next to nothing, and Bi's in Bi₂Se₃ by over half.", "Where the asymmetry is near 1, the signs and Vzz's axis say little."], "values": {"sites": {"Ir1": {"isomer_shift_mm_per_s": 1.46, "quadrupole_splitting_mm_per_s": -5.53, "Vzz_1e21_V_per_m2": -32.4, "asymmetry": 0.82, "Vzz_axis": "along a"}, "Ir2": {"isomer_shift_mm_per_s": 1.86, "quadrupole_splitting_mm_per_s": 1.5, "Vzz_1e21_V_per_m2": 9.16, "asymmetry": 0.6, "Vzz_axis": "along b (towards a neighbouring Ni)"}}, "mean_isomer_shift_mm_per_s": 1.66}, "structure": {"cell": {"a": 9.405, "b": 9.566, "c": 9.477}, "sites": [["Y", "8l", 0, 0.3179, 0.2587], ["Y", "8m", 0.19, 0, 0.1695], ["Y", "8n", 0.2613, 0.3267, 0], ["Ni", "4g", 0, 0.1638, 0], ["Ni", "4i", 0, 0, 0.3832], ["Ir", "2b", 0, 0.5, 0.5], ["Ir", "2d", 0.5, 0, 0.5]], "relaxed_in": "r²SCAN", "starting_structure": "a calculated one from the Alexandria database"}, "ground_state": {"method": "r²SCAN", "program": "dft", "energy_above_hull_meV_per_atom": 45, "magnetic_order": "none"}, "notes_on_the_results": {"notes": ["The parameters are for atoms at rest. Velocities are for the γ ray of 73 keV. The splitting has the sign of eQVzz, for the ground level's tabulated quadrupole moment Q of +751 mb (Stone, IAEA, INDC(NDS)-0833, 2021). A site's number counts its element's sites in the structure's order.", "By Löwdin's projections in the DFT code, Ir1's d orbitals hold 8.14 electrons, and dxy + dx²−y² − (dxz + dyz)/2 − dz² is +0.01, with z along the axis of Vzz; Ir2's d orbitals hold 8.09 electrons, and dxy + dx²−y² − (dxz + dyz)/2 − dz² is −0.04, with z along the axis of Vzz. These counts move charge from anions to cations, so they compare only between sites with like neighbours, and to about 0.03 electron. A positive imbalance makes Vzz more positive, but uneven p orbitals, which aren't counted, often outweigh it.", "The isomer shift is against Ir metal, from the density at the nucleus by a straight line that is fitted to the measured shifts of 7 sites. So few sites make the known error itself unsure, and five of them are complex ions, which we calculated in salts of our own choice."]}, "run_times": {"this_property": ["r²SCAN single point with electric field gradients (18 atoms, 500 k-points): 3.4 min on 4 vCPUs (Intel Xeon).", "r²SCAN single point with electric field gradients on a coarser k-mesh as a check (18 atoms, 6×6×6 k-mesh): 2.8 min on 4 vCPUs (Intel Xeon).", "r²SCAN single point (18 atoms, 6×6×6 k-mesh): 34 s on 16 vCPUs (Intel Xeon).", "Together these used 34 vCPU-minutes."]}}